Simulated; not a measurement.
{"formula": "Li2Ti2CoRhSn2", "space_group": "P-4m2", "property": "effective masses", "method": {"name": "r²SCAN without spin–orbit coupling or phonons, as the bare bands' conductivity masses, averaged over each edge's carriers at 300 K", "program": "The DFT code and BoltzTraP2 26.3.1"}, "notes": ["A carrier's mass is the harmonic mean over directions.", "The distance to the next band is the least at one k-point, among the states within 0.1 eV of the edge.", "The remaining notes are on the crystal's structure and ground state.", "r²SCAN puts the magnetic metals Cr, Fe and Co too low in energy beside many of their compounds, so one that has been made can seem unstable, most of all where that element is among its competing phases.", "In an intermetallic compound, boride, carbide or silicide of a transition metal, the gap in r²SCAN can be too wide as well as too narrow."], "caution": "Some of these results are doubtful; see the notes after them.", "values": {"electron_mass_mₑ": 3.4, "electron_masses_by_direction_mₑ": {"in the ab plane": 4.4, "along c": 2.3}, "electron_density_of_states_mass_mₑ": 3.8, "effective_density_of_conduction_states_at_300_K_per_cm3": 1.8e+20, "conduction_bottom_at": "M", "distance_to_the_next_conduction_band_eV": 0.22, "hole_mass_mₑ": 1.7, "hole_masses_by_direction_mₑ": {"in the ab plane": 1.3, "along c": 3.6}, "hole_density_of_states_mass_mₑ": 3.0, "effective_density_of_valence_states_at_300_K_per_cm3": 1.3e+20, "valence_top_at": "R", "distance_to_the_next_valence_band_eV": 0.06}, "structure": {"cell": {"a": 4.352, "c": 6.193}, "sites": [["Li", "1a", 0, 0, 0], ["Li", "1c", 0.5, 0.5, 0.5], ["Ti", "2g", 0, 0.5, 0.2435], ["Co", "1b", 0.5, 0.5, 0], ["Rh", "1d", 0, 0, 0.5], ["Sn", "2g", 0, 0.5, 0.7589]], "relaxed_in": "r²SCAN", "starting_structure": "a calculated one from the Open Quantum Materials Database"}, "ground_state": {"method": "r²SCAN", "program": "dft", "energy_above_hull_meV_per_atom": 17, "magnetic_order": "none"}, "notes_on_the_results": {"on_the_method": {"known_error": "We have no test on bands as narrow as its electrons', whose masses depend strongly on the functional, and whose real carriers often hop as small polarons."}}, "run_times": {"this_property": ["r²SCAN single point with band energies (8 atoms, 245 k-points, bands at 60 k-points): 17 s on 4 vCPUs (Intel Xeon).", "r²SCAN single point with band energies, 4 runs (8 atoms, 245 k-points): from 10 s (bands at 276 k-points) to 15 s (bands at 320 k-points) on 16 vCPUs (Intel Xeon), summing to 47 s.", "BoltzTraP2, band interpolation and Boltzmann transport (8 atoms, 8 bands, 549 irreducible k-points): 7 s on 4 vCPUs (AMD EPYC).", "Together these used 14 vCPU-minutes."]}}